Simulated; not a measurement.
{"series": "Knocking atoms off bare Al(110), then modified (added F: 6 in the cell, or 6.7 per nm²), along the normal", "what_changes": "the kicked atoms", "about": "These values are gathered from the members' own records, and the series may have further members that aren't given here. A pair of members is compared in the methods that have both. The methods disagree on it if two put it in opposite orders, each by more than any stated margin, and it's otherwise too close to tell if one is within that margin. Signs are counted likewise. A percentage is null where the mean size is within the margin. Agreement between methods doesn't show that they're right.", "quantities": [{"quantity": "the least kick that takes it off, in eV", "methods_and_checks": ["Molecular dynamics in r²SCAN in VASP, on few k-points, with each threshold found to within 3%. Where surfaces are compared, each has one site, chosen for its few bonds to the host, and beside a foreign atom if any is. It needn't be the easiest site. A group's atoms all get the same velocity, and the threshold for a recoil of just one of them could be quite different. A sample was searched again in other functionals. Three thresholds in r²SCAN were checked against electron-beam damage. A threshold's largest part is the energy to free an atom, which was checked by 24 elements' cohesive energies, without zero-point or spin–orbit terms. In r²SCAN those are a mean of 0.36 eV (6%) off, and the differences between elements 0.51 eV (25%), of which 94% have the right sign. The three thresholds meet the marks that were set beforehand, but those differences miss theirs, of 20%, so a comparison between elemental solids is rough."], "members": [{"member": "AlF from atom 59, with 8 bonds to Al", "r²SCAN": 4.36}, {"member": "AlF from atom 60, with 4 bonds to F", "r²SCAN": 7.88}, {"member": "F from atom 67, with 1 bond to Al", "r²SCAN": 8.1}]}, {"quantity": "the frozen removal energy, in eV", "methods_and_checks": ["In VASP, on few k-points. The energy to take the kicked atoms far away with every atom frozen, theirs and the slab's, as single points on the r²SCAN structure. The slab and the free atoms are each neutral, and each the lowest that a few starting spins led to. The other methods start from r²SCAN's electronic states, and only rVV10 has long-range dispersion. Nothing relaxes, so it's more than a desorption energy. It can't be measured."], "members": [{"member": "AlF from atom 59, with 8 bonds to Al", "r²SCAN": 4.17, "r²SCAN+rVV10": 4.38, "PBEsol": 3.98, "RPBE": 3.05}, {"member": "AlF from atom 60, with 4 bonds to F", "r²SCAN": 6.71, "r²SCAN+rVV10": 6.88, "PBEsol": 6.22, "RPBE": 5.17}, {"member": "F from atom 67, with 1 bond to Al", "r²SCAN": 7.23, "r²SCAN+rVV10": 7.25, "PBEsol": 7.41, "RPBE": 6.9}], "agreement": {"margin": 0.1, "all methods": {"on_each_member's_sign": {"agree": 3, "disagree": 0}, "on_each_pair's_order": {"agree": 3, "disagree": 0}}, "r²SCAN+rVV10 against r²SCAN": {"on_each_member's_sign": {"agree": 3, "disagree": 0}, "on_each_pair's_order": {"agree": 3, "disagree": 0}, "mean_difference": 0.133, "mean_absolute_difference_as_percent_of_the_mean_size": 2.2, "mean_absolute_difference_in_changes_between_members_as_percent_of_their_mean_size": 6.2}, "PBEsol against r²SCAN": {"on_each_member's_sign": {"agree": 3, "disagree": 0}, "on_each_pair's_order": {"agree": 3, "disagree": 0}, "mean_difference": -0.167, "mean_absolute_difference_as_percent_of_the_mean_size": 4.7, "mean_absolute_difference_in_changes_between_members_as_percent_of_their_mean_size": 21.9}, "RPBE against r²SCAN": {"on_each_member's_sign": {"agree": 3, "disagree": 0}, "on_each_pair's_order": {"agree": 3, "disagree": 0}, "mean_difference": -0.997, "mean_absolute_difference_as_percent_of_the_mean_size": 16.5, "mean_absolute_difference_in_changes_between_members_as_percent_of_their_mean_size": 39.5}}}]}